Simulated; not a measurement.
{"formula": "Gd2O2(CN2)", "space_group": "P6_3/mmc", "property": "relaxed structure and formation energy", "method": {"name": "r²SCAN", "program": "dft", "known_error": "On compounds other than oxides and halides in our tests, it missed measured formation enthalpies by 0.06 eV per atom and volumes by 1.6% on average. Its competing phases and elements may have used any of our builds. Put on one zero, their energies agreed within 0.13 meV per atom in nine of ten, but about one magnetic run in fifty ended in another state."}, "notes": ["A learned potential took the relaxation's first steps, and DFT finished it. No distortion of lower symmetry was looked for, except any that an order of spins or orbitals brings, so the crystal may be unstable against one.", "The hull is built from a list of measured and predicted phases of these elements, in the same method. Most of those were relaxed by a learned potential and then loosely by DFT, which in a few left the potential's cell as it was.", "Its gap is called direct or indirect in the zone of the magnetic cell, which is twice as large as the crystal's primitive cell and folds its bands.", "The gap in r²SCAN is typically 20 to 30% too narrow, by our tests.", "r²SCAN can choose the wrong magnetic order, or give one to a crystal that really has none."], "caution": "Some of these results are doubtful; see the notes after them.", "structure": {"cell": {"a": 3.778, "c": 16.463}, "sites": [["Gd", "4f", "1/3", "2/3", 0.0894], ["C", "2b", 0, 0, 0.25], ["O", "4f", "1/3", "2/3", 0.5514], ["N", "4e", 0, 0, 0.1754]], "relaxed_in": "r²SCAN", "before_relaxation": {"source": "a guess, made by putting other elements into another crystal's structure, and relaxing or resizing it with learned potentials", "space_group": "P6_3/mmc", "cell": {"a": 3.767, "c": 16.528}, "sites": [["Gd", "4f", "1/3", "2/3", 0.0895], ["C", "2b", 0, 0, 0.25], ["O", "4f", "1/3", "2/3", 0.5513], ["N", "4e", 0, 0, 0.1756]]}}, "values": {"formation_energy_eV_per_atom": -2.314, "energy_above_hull_meV_per_atom": 0, "cohesive_energy_eV_per_atom": 6.73, "band_gap_eV": 4.1, "gap_is_direct": false, "least_direct_gap_eV": 4.15, "density_g_per_cm3": 6.31, "volume_Å3_per_atom": 14.53, "magnetic_order": "antiferromagnetic", "kind_of_order_is_decided_in_this_method": true, "net_moment_μB_per_formula_unit": 0.0, "dimensions_of_bonding": 3, "is_polar": false, "nearest_neighbours_Å": {"C–N": 1.23, "Gd–O": 2.27}, "neighbours": {"Gd": "4 O (3 at 2.27 and 1 at 2.32 Å) and 3 N at 2.60 Å", "C": "2 N at 1.23 Å (180° apart)", "O": "4 Gd (3 at 2.27 and 1 at 2.32 Å)", "N": "1 C at 1.23 Å and 3 Gd at 2.60 Å"}, "shortest_distances_of_other_pairs_Å": {"Gd–Gd": 3.66}, "lowest_mixture_of_other_formulas": [{"formula": "Gd2(CN2)3", "space_group": "C2/m", "share_of_atoms": 0.524, "formation_energy_eV_per_atom": -0.894, "structure_is_by_analogy": true}, {"formula": "Gd2O3", "space_group": "Ia-3", "share_of_atoms": 0.476, "formation_energy_eV_per_atom": -3.722, "structure_is_from": "the Materials Project"}], "energy_above_that_mixture_meV_per_atom": -74}, "notes_on_the_results": {"notes": ["Through its 4 O and 3 N, Gd shares edges with 9 Gd. That count leaves out C.", "The formation energy is relative to ferromagnetic hcp Gd, graphite, O₂ molecules and N₂ molecules.", "Another structure of this formula, one from the Materials Project in space group P-3m1, lies 1 meV per atom below the crystal, which counts as a tie, and has nearly the same volume.", "The relaxed crystal is itself among the listed phases, one built by analogy with a form of Y₂CO₂N₂."]}, "run_times": {"relaxation_and_ground_state": ["The learned potential PET-OMat, first guess at the structure, which DFT may not use (14 atoms): 10 s on 4 vCPUs (AMD EPYC).", "r²SCAN single point, 8 runs (14 atoms, spin-polarised): from 9 s (54 k-points, light settings) to 26 s (300 k-points) on 4 vCPUs (Intel Xeon), summing to 2.1 min.", "r²SCAN single point, 6 runs (spin-polarised): from 12 s (14 atoms, 300 k-points) to 25 s (28 atoms, 150 k-points) on 16 vCPUs (Intel Xeon), summing to 1.9 min.", "r²SCAN relaxation (14 atoms, 72 k-points, spin-polarised, 5 steps): 12 s on 16 vCPUs (Intel Xeon).", "r²SCAN single point with band energies, 3 runs (28 atoms, 150 k-points, spin-polarised): from 30 s (bands at 7 k-points) to 66 s (bands at 18 k-points) on 16 vCPUs (Intel Xeon), summing to 2.5 min.", "Together these used 82 vCPU-minutes."]}}